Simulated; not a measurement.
{"series": "On NiCl₂(10-14), one Ni atom takes one HCOO after another", "what_changes": "their number", "about": "These values are gathered from the members' own records, and the series may have further members that aren't given here. A pair of members is compared in the methods that have both. The methods disagree on it if two put it in opposite orders, each by more than any stated margin, and it's otherwise too close to tell if one is within that margin. Signs are counted likewise. A percentage is null where the mean size is within the margin. Agreement between methods doesn't show that they're right.", "quantities": [{"quantity": "the energy to take up the last ligand from its acid, in eV", "methods_and_checks": ["A model of a step in thermal atomic layer etching. Materials and reagents are varied systematically, so this pair needn't be a known or workable etch. Each value is the energy of its equation's right side less the left, so a large positive one is a very unfavourable step. What isn't in square brackets is a gas. Each gas is the one written molecule, though some would condense or form dimers, as those of Al and Ga do strongly. Plane-wave PAW DFT, with no zero-point terms. Learned potentials proposed the structures, r²SCAN+rVV10 converged them, and any other method is a single point on those. RPBE has no dispersion term, so can put a state that dispersion binds, as it does a large adsorbed molecule, far too high. This sort missed our check against the temperatures at which chlorosilanes and TiCl₄ begin to etch fluoride powders, which tests only an order. Over 17 cases, the energy of an atom's whole removal from one flat face in r²SCAN+rVV10 put 28 of 38 like pairs (74%) in the measured order, where the mark was 75% and chance gives 50%. Those cases rest on seven slabs, and no other ligand or sort of surface was tested. With two or more ligands on the atom, one search alone can miss a far lower form. "], "members": [{"member": "1", "note": "[surface] + HCOOH → [Ni with 1 HCOO] + HCl.", "r²SCAN+rVV10": 0.37, "HSE06-D3(BJ)": 0.52, "rev-vdW-DF2": 0.49, "RPBE": 0.64, "ωB97M-V": 0.36}, {"member": "2", "note": "[Ni with 1 HCOO] + HCOOH → [Ni with 2 HCOO] + HCl. With 2 HCOO, a form with a ligand on a neighbouring atom may lie lower.", "r²SCAN+rVV10": 0.3, "HSE06-D3(BJ)": 0.46, "rev-vdW-DF2": 0.48, "RPBE": 0.83, "ωB97M-V": 0.3}], "agreement": {"margin": 0.03, "all methods but RPBE": {"on_each_member's_sign": {"agree": 2, "disagree": 0}, "on_each_pair's_order": {"agree": 0, "disagree": 0, "too_close_to_tell": 1}}, "all methods": {"on_each_member's_sign": {"agree": 2, "disagree": 0}, "on_each_pair's_order": {"agree": 0, "disagree": 1}}, "HSE06-D3(BJ) against r²SCAN+rVV10": {"on_each_member's_sign": {"agree": 2, "disagree": 0}, "on_each_pair's_order": {"agree": 1, "disagree": 0}, "mean_difference": 0.155, "mean_absolute_difference_as_percent_of_the_mean_size": 46.3, "mean_absolute_difference_in_changes_between_members_as_percent_of_their_mean_size": 14.3}, "rev-vdW-DF2 against r²SCAN+rVV10": {"on_each_member's_sign": {"agree": 2, "disagree": 0}, "on_each_pair's_order": {"agree": 0, "disagree": 0, "too_close_to_tell": 1}, "mean_difference": 0.15, "mean_absolute_difference_as_percent_of_the_mean_size": 44.8, "mean_absolute_difference_in_changes_between_members_as_percent_of_their_mean_size": 85.7}, "ωB97M-V against r²SCAN+rVV10": {"on_each_member's_sign": {"agree": 2, "disagree": 0}, "on_each_pair's_order": {"agree": 1, "disagree": 0}, "mean_difference": -0.005, "mean_absolute_difference_as_percent_of_the_mean_size": 1.5, "mean_absolute_difference_in_changes_between_members_as_percent_of_their_mean_size": 14.3}, "RPBE against r²SCAN+rVV10": {"on_each_member's_sign": {"agree": 2, "disagree": 0}, "on_each_pair's_order": {"agree": 0, "disagree": 1}, "mean_difference": 0.4, "mean_absolute_difference_as_percent_of_the_mean_size": 119.4, "mean_absolute_difference_in_changes_between_members_as_percent_of_their_mean_size": 371.4}}}, {"quantity": "the energy for the atom to leave with its ligands, in eV", "methods_and_checks": ["A model of a step in thermal atomic layer etching. Materials and reagents are varied systematically, so this pair needn't be a known or workable etch. Each value is the energy of its equation's right side less the left, so a large positive one is a very unfavourable step. What isn't in square brackets is a gas. Each gas is the one written molecule, though some would condense or form dimers, as those of Al and Ga do strongly. Plane-wave PAW DFT, with no zero-point terms. Learned potentials proposed the structures, r²SCAN+rVV10 converged them, and any other method is a single point on those. RPBE has no dispersion term, so can put a state that dispersion binds, as it does a large adsorbed molecule, far too high. This sort missed our check against the temperatures at which chlorosilanes and TiCl₄ begin to etch fluoride powders, which tests only an order. Over 17 cases, the energy of an atom's whole removal from one flat face in r²SCAN+rVV10 put 28 of 38 like pairs (74%) in the measured order, where the mark was 75% and chance gives 50%. Those cases rest on seven slabs, and no other ligand or sort of surface was tested. With two or more ligands on the atom, one search alone can miss a far lower form. "], "members": [{"member": "1", "note": "[Ni with 1 HCOO] → [vacancy] + NiCl(HCOO).", "r²SCAN+rVV10": 3.28, "HSE06-D3(BJ)": 3.05, "rev-vdW-DF2": 2.69, "RPBE": 1.24, "ωB97M-V": 3.29}, {"member": "2", "note": "[Ni with 2 HCOO] → [vacancy] + Ni(HCOO)₂. With 2 HCOO, a form with a ligand on a neighbouring atom may lie lower. In r²SCAN+rVV10 another spin of Ni(HCOO)₂ lies within 0.3 eV, which the other methods didn't calculate and may prefer.", "r²SCAN+rVV10": 3.09, "HSE06-D3(BJ)": 2.78, "rev-vdW-DF2": 2.45, "RPBE": 0.74, "ωB97M-V": 3.12}], "agreement": {"margin": 0.03, "all methods but RPBE": {"on_each_member's_sign": {"agree": 2, "disagree": 0}, "on_each_pair's_order": {"agree": 1, "disagree": 0}}, "all methods": {"on_each_member's_sign": {"agree": 2, "disagree": 0}, "on_each_pair's_order": {"agree": 1, "disagree": 0}}, "HSE06-D3(BJ) against r²SCAN+rVV10": {"on_each_member's_sign": {"agree": 2, "disagree": 0}, "on_each_pair's_order": {"agree": 1, "disagree": 0}, "mean_difference": -0.27, "mean_absolute_difference_as_percent_of_the_mean_size": 8.5, "mean_absolute_difference_in_changes_between_members_as_percent_of_their_mean_size": 42.1}, "rev-vdW-DF2 against r²SCAN+rVV10": {"on_each_member's_sign": {"agree": 2, "disagree": 0}, "on_each_pair's_order": {"agree": 1, "disagree": 0}, "mean_difference": -0.615, "mean_absolute_difference_as_percent_of_the_mean_size": 19.3, "mean_absolute_difference_in_changes_between_members_as_percent_of_their_mean_size": 26.3}, "ωB97M-V against r²SCAN+rVV10": {"on_each_member's_sign": {"agree": 2, "disagree": 0}, "on_each_pair's_order": {"agree": 1, "disagree": 0}, "mean_difference": 0.02, "mean_absolute_difference_as_percent_of_the_mean_size": 0.6, "mean_absolute_difference_in_changes_between_members_as_percent_of_their_mean_size": 10.5}, "RPBE against r²SCAN+rVV10": {"on_each_member's_sign": {"agree": 2, "disagree": 0}, "on_each_pair's_order": {"agree": 1, "disagree": 0}, "mean_difference": -2.19, "mean_absolute_difference_as_percent_of_the_mean_size": 68.9, "mean_absolute_difference_in_changes_between_members_as_percent_of_their_mean_size": 163.2}}}, {"quantity": "the energy of the whole removal from this site, in eV", "methods_and_checks": ["A model of a step in thermal atomic layer etching. Materials and reagents are varied systematically, so this pair needn't be a known or workable etch. Each value is the energy of its equation's right side less the left, so a large positive one is a very unfavourable step. What isn't in square brackets is a gas. Each gas is the one written molecule, though some would condense or form dimers, as those of Al and Ga do strongly. Plane-wave PAW DFT, with no zero-point terms. Learned potentials proposed the structures, r²SCAN+rVV10 converged them, and any other method is a single point on those. RPBE has no dispersion term, so can put a state that dispersion binds, as it does a large adsorbed molecule, far too high. This sort missed our check against the temperatures at which chlorosilanes and TiCl₄ begin to etch fluoride powders, which tests only an order. Over 17 cases, the energy of an atom's whole removal from one flat face in r²SCAN+rVV10 put 28 of 38 like pairs (74%) in the measured order, where the mark was 75% and chance gives 50%. Those cases rest on seven slabs, and no other ligand or sort of surface was tested. With two or more ligands on the atom, one search alone can miss a far lower form. "], "members": [{"member": "1", "note": "[surface] + HCOOH → [vacancy] + NiCl(HCOO) + HCl.", "r²SCAN+rVV10": 3.65, "HSE06-D3(BJ)": 3.56, "rev-vdW-DF2": 3.18, "RPBE": 1.87, "ωB97M-V": 3.65}, {"member": "2", "note": "[surface] + 2 HCOOH → [vacancy] + Ni(HCOO)₂ + 2 HCl. In r²SCAN+rVV10 another spin of Ni(HCOO)₂ lies within 0.3 eV, which the other methods didn't calculate and may prefer.", "r²SCAN+rVV10": 3.76, "HSE06-D3(BJ)": 3.75, "rev-vdW-DF2": 3.42, "RPBE": 2.2, "ωB97M-V": 3.78}], "agreement": {"margin": 0.03, "all methods but RPBE": {"on_each_member's_sign": {"agree": 2, "disagree": 0}, "on_each_pair's_order": {"agree": 1, "disagree": 0}}, "all methods": {"on_each_member's_sign": {"agree": 2, "disagree": 0}, "on_each_pair's_order": {"agree": 1, "disagree": 0}}, "HSE06-D3(BJ) against r²SCAN+rVV10": {"on_each_member's_sign": {"agree": 2, "disagree": 0}, "on_each_pair's_order": {"agree": 1, "disagree": 0}, "mean_difference": -0.05, "mean_absolute_difference_as_percent_of_the_mean_size": 1.3, "mean_absolute_difference_in_changes_between_members_as_percent_of_their_mean_size": 72.7}, "rev-vdW-DF2 against r²SCAN+rVV10": {"on_each_member's_sign": {"agree": 2, "disagree": 0}, "on_each_pair's_order": {"agree": 1, "disagree": 0}, "mean_difference": -0.405, "mean_absolute_difference_as_percent_of_the_mean_size": 10.9, "mean_absolute_difference_in_changes_between_members_as_percent_of_their_mean_size": 118.2}, "ωB97M-V against r²SCAN+rVV10": {"on_each_member's_sign": {"agree": 2, "disagree": 0}, "on_each_pair's_order": {"agree": 1, "disagree": 0}, "mean_difference": 0.01, "mean_absolute_difference_as_percent_of_the_mean_size": 0.3, "mean_absolute_difference_in_changes_between_members_as_percent_of_their_mean_size": 18.2}, "RPBE against r²SCAN+rVV10": {"on_each_member's_sign": {"agree": 2, "disagree": 0}, "on_each_pair's_order": {"agree": 1, "disagree": 0}, "mean_difference": -1.67, "mean_absolute_difference_as_percent_of_the_mean_size": 45.1, "mean_absolute_difference_in_changes_between_members_as_percent_of_their_mean_size": 200.0}}}, {"quantity": "the energy of the whole removal from the bulk crystal, in eV", "methods_and_checks": ["A model of a step in thermal atomic layer etching. Materials and reagents are varied systematically, so this pair needn't be a known or workable etch. Each value is the energy of its equation's right side less the left, so a large positive one is a very unfavourable step. What isn't in square brackets is a gas. Each gas is the one written molecule, though some would condense or form dimers, as those of Al and Ga do strongly. Plane-wave PAW DFT, with no zero-point terms. Learned potentials proposed the structures, r²SCAN+rVV10 converged them, and any other method is a single point on those. RPBE has no dispersion term, so can put a state that dispersion binds, as it does a large adsorbed molecule, far too high. This sort missed our check against the temperatures at which chlorosilanes and TiCl₄ begin to etch fluoride powders, which tests only an order. Over 17 cases, the energy of an atom's whole removal from one flat face in r²SCAN+rVV10 put 28 of 38 like pairs (74%) in the measured order, where the mark was 75% and chance gives 50%. Those cases rest on seven slabs, and no other ligand or sort of surface was tested. With two or more ligands on the atom, one search alone can miss a far lower form. "], "members": [{"member": "1", "note": "[Ni's share of the crystal] + HCOOH → NiCl(HCOO) + HCl.", "r²SCAN+rVV10": 2.84, "HSE06-D3(BJ)": 2.82, "rev-vdW-DF2": 2.46, "RPBE": 1.37, "ωB97M-V": 2.81}, {"member": "2", "note": "[Ni's share of the crystal] + 2 HCOOH → Ni(HCOO)₂ + 2 HCl. In r²SCAN+rVV10 another spin of Ni(HCOO)₂ lies within 0.3 eV, which the other methods didn't calculate and may prefer.", "r²SCAN+rVV10": 2.95, "HSE06-D3(BJ)": 3.01, "rev-vdW-DF2": 2.71, "RPBE": 1.7, "ωB97M-V": 2.94}], "agreement": {"margin": 0.03, "all methods but RPBE": {"on_each_member's_sign": {"agree": 2, "disagree": 0}, "on_each_pair's_order": {"agree": 1, "disagree": 0}}, "all methods": {"on_each_member's_sign": {"agree": 2, "disagree": 0}, "on_each_pair's_order": {"agree": 1, "disagree": 0}}, "HSE06-D3(BJ) against r²SCAN+rVV10": {"on_each_member's_sign": {"agree": 2, "disagree": 0}, "on_each_pair's_order": {"agree": 1, "disagree": 0}, "mean_difference": 0.02, "mean_absolute_difference_as_percent_of_the_mean_size": 1.4, "mean_absolute_difference_in_changes_between_members_as_percent_of_their_mean_size": 72.7}, "rev-vdW-DF2 against r²SCAN+rVV10": {"on_each_member's_sign": {"agree": 2, "disagree": 0}, "on_each_pair's_order": {"agree": 1, "disagree": 0}, "mean_difference": -0.31, "mean_absolute_difference_as_percent_of_the_mean_size": 10.7, "mean_absolute_difference_in_changes_between_members_as_percent_of_their_mean_size": 127.3}, "ωB97M-V against r²SCAN+rVV10": {"on_each_member's_sign": {"agree": 2, "disagree": 0}, "on_each_pair's_order": {"agree": 1, "disagree": 0}, "mean_difference": -0.02, "mean_absolute_difference_as_percent_of_the_mean_size": 0.7, "mean_absolute_difference_in_changes_between_members_as_percent_of_their_mean_size": 18.2}, "RPBE against r²SCAN+rVV10": {"on_each_member's_sign": {"agree": 2, "disagree": 0}, "on_each_pair's_order": {"agree": 1, "disagree": 0}, "mean_difference": -1.36, "mean_absolute_difference_as_percent_of_the_mean_size": 47.0, "mean_absolute_difference_in_changes_between_members_as_percent_of_their_mean_size": 200.0}}}]}